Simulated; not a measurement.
{"formula": "V5Rh6Zn", "space_group": "Immm", "property": "electric field gradients and quadrupole couplings", "method": {"name": "r²SCAN", "program": "dft", "known_error": "In our tests on 74 crystals, none a known magnet or with a U, 83 quadrupole couplings lay typically 10% from the measured ones, but small ones can be far off, and in four salts with nearly degenerate d orbitals Fe's Mössbauer splittings were mostly 1.6 to 3 times too large."}, "notes": ["The gradients are for atoms at rest. Vzz is the tensor's principal value of largest size. A coupling is the size of eQVzz/h, for the isotope's tabulated quadrupole moment Q (Stone, IAEA, INDC(NDS)-0833, 2021). A site's number counts its element's sites in the structure's order.", "The gradients are those of the magnetic state, whose order, uneven filling of the orbitals or slight distortion can give a site a gradient or an asymmetry that the structure's symmetry forbids. Where it makes a site's atoms differ, the largest is given. An NQR line leaves out the hyperfine field of that order, which would split it.", "The remaining notes are on the crystal's structure and ground state.", "r²SCAN can give a metal moments that are too large, or that the real one lacks, and can choose the wrong order."], "caution": "Some of these results are doubtful; see the notes after them.", "values": {"sites": {"V1": {"Vzz_1e21_V_per_m2": 1.29, "asymmetry": 0.98, "isotope": "51V", "quadrupole_coupling_size_MHz": 1.62, "highest_NQR_line_MHz": 0.312}, "V2": {"Vzz_1e21_V_per_m2": 0.69, "asymmetry": 0.83, "Vzz_axis": "along c", "isotope": "51V", "quadrupole_coupling_size_MHz": 0.871, "highest_NQR_line_MHz": 0.173}, "V3": {"Vzz_1e21_V_per_m2": -1.05, "asymmetry": 0.77, "Vzz_axis": "along c", "isotope": "51V", "quadrupole_coupling_size_MHz": 1.31, "highest_NQR_line_MHz": 0.264}, "Rh1": {"Vzz_1e21_V_per_m2": -3.11, "asymmetry": 0.79}, "Rh2": {"Vzz_1e21_V_per_m2": 5.65, "asymmetry": 0.14}, "Zn": {"Vzz_1e21_V_per_m2": 1.26, "asymmetry": 0.03, "isotope": "67Zn", "quadrupole_coupling_size_MHz": 3.72, "highest_NQR_line_MHz": 1.12}}}, "structure": {"cell": {"a": 3.98, "b": 6.951, "c": 11.684}, "sites": [["V", "2a", 0, 0, 0], ["V", "4i", 0, 0, 0.3166], ["V", "4j", 0.5, 0, 0.1479], ["Rh", "4h", 0, 0.2301, 0.5], ["Rh", "8l", 0, 0.2633, 0.169], ["Zn", "2d", 0.5, 0, 0.5]], "relaxed_in": "r²SCAN", "starting_structure": "a calculated one from the Alexandria database"}, "ground_state": {"method": "r²SCAN", "program": "dft", "energy_above_hull_meV_per_atom": 22, "magnetic_order": "antiferromagnetic", "kind_of_order_is_decided_in_this_method": false}, "notes_on_the_results": {"notes": ["By Löwdin's projections, V1's d orbitals hold 3.87 electrons, and dxy + dx²−y² − (dxz + dyz)/2 − dz² is +0.21, with z along the axis of Vzz; V2's d orbitals hold 3.83 electrons, and dxy + dx²−y² − (dxz + dyz)/2 − dz² is +0.02, with z along the axis of Vzz; V3's d orbitals hold 3.82 electrons, and dxy + dx²−y² − (dxz + dyz)/2 − dz² is −0.07, with z along the axis of Vzz. These counts move charge from anions to cations, so they compare only between sites with like neighbours, and to about 0.03 electron. A positive imbalance makes Vzz more positive, but uneven p orbitals, which aren't counted, often outweigh it.", "At Rh1, Rh2 and Zn, a coarser mesh of k-points may change the gradient by up to a quarter, or by 0.04 × 10²¹ V/m² where it is small.", "Where the asymmetry is near 1, Vzz's sign and axis say little.", "The remaining notes are on the crystal's structure and ground state.", "The magnetic order is undecided, since the lowest states are too close to rank with confidence."]}, "run_times": {"this_property": ["r²SCAN single point with electric field gradients, 2 runs (24 atoms, spin-polarised): 2.5 min (270 k-points) and 4.9 min (576 k-points) on 16 vCPUs (AMD EPYC).", "r²SCAN single point (24 atoms, 270 k-points, spin-polarised): 3.3 min on 16 vCPUs (AMD EPYC).", "Together these used 2.9 vCPU-hours."]}}